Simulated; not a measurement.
{"film": "amorphous In–Ga–Zn oxide (In:Ga:Zn = 1:1:2)", "defect": "one added F", "series": "Added F atoms in amorphous In–Ga–Zn oxide (In:Ga:Zn = 1:1:2), from site to site", "method": "Plane-wave PAW DFT in our DFT code, at the one k-point (¼, ¼, ¼) and at the film's own fixed lattice. r²SCAN found the structures, with the middle of a smooth cutoff at 330 eV in the searches and then at 540 eV. HSE06, DD-PBE0 and HISS are single points at those structures, at 510 eV. DD-PBE0 has 1/ε∞ = 0.28 of exact exchange, by the film's calculated ε∞, and HISS is a double range-separated hybrid. An even number of electrons was relaxed without spin, and then tested for a lower magnetic state in r²SCAN, but not in the hybrids. \"HSE06, relaxed\" is no single point, but has each structure converged again in HSE06. At each charge DFT relaxed starting structures about the site. Where a first round of those gave a form of the wanted sort, with an even number of electrons, a learned potential proposed more. The lowest form of that sort was taken, which needn't be the lowest in the cell. Where hops were searched, it then settled, step by step, into any lower minimum that it reaches with its charge kept, either over less than 0.2 eV or, if that minimum is no hop away, by a way no higher than its lowest hop. The film wasn't annealed about it. Only the ion F⁻ was searched, between the film's atoms or in the place of an O that it pushes out. The first starts lay within about 3.5 Å of the chosen O, and were followed wherever they relaxed to. A formation energy has the Fermi level at the same method's conduction edge, counts F from ½F₂ at rest, and has Kumagai and Oba's correction for a charge's images. The edges are from a 2×2×2 mesh through Γ. Electrons that spread over more than a quarter of the atoms are the band's, and give no value. Atoms' charges and spins, lengths and harmonic wavenumbers are r²SCAN's, the last with all but the defect's own atoms held. A free energy adds the ideal gases, those atoms' modes and an O₂'s spin states, less the chosen O's three modes for each O of the film that those atoms include or replace, and no other change in the film's vibrations or edges. To see whether the glass itself had relaxed, each of r²SCAN's forms was undone and relaxed, which can miss a gain. A form one hop away wasn't, and may include one. It's the end of a hop that was recorded, and others may end lower. In, Ga and Zn count as bonded to O, F or N within 2.65, 2.35 and 2.5 Å, and to Cl within 0.35 more. Two anions are bonded within 2.1 Å, or 2.3 with Cl. A metal's count of O leaves out an added O₂. Its bond to O is broken or made if it passes that length by 0.15 Å on both sides. Coordinates are in Å from the middle of the defect's anions, or from the O that has most of a lone hole, as are a form's distances to the chosen site and to other forms. The film's change leaves out any atom that is added or taken out, with its bonds.", "film's_making": "The film is modelled by 8 cubic, periodic and stoichiometric cells of 162 atoms, with no surface and no hydrogen of their own. A learned potential cooled each from a melt, at 30 K/ps from 1,900 to 700 K, at no pressure. Most compositions were cooled more slowly, but those like this one then tend to crystallise. r²SCAN relaxed the cells to zero pressure, though a cube keeps a shear stress of about 1 GPa, and aged them: it put a vacancy (neutral, and +2) or a proton at each O, or a hydride beside each metal atom, relaxed, undid that and relaxed again, and kept any form that was over 0.04 eV lower with no O–O or metal–metal bond. A wider search can still find lower ones. A sputtered or ALD film isn't made so, and its structure may differ.", "known_errors": "At 30 sites of ten such defects in three compositions, r²SCAN's search was repeated with up to twice the starts and other random shakes. Of their 55 forms, 51 kept their energy within 0.05 eV. The other four differed by 0.3 to 0.5 eV (20 to 35% of r²SCAN's mean gap), two each way, so a search can miss a lower form. In cells four times as large, relaxed again in r²SCAN at the lower cutoff and with no new search, 55 formation energies moved by 0.13 eV, and 39 levels by 0.12 (root mean squares; both about 9% of that gap). Those of charged added O, of two holes and of two trapped electrons moved by up to 0.5. At the same structures, 16 r²SCAN levels differed in VASP by 0.04 eV, and 47 formation energies by 0.08 (root mean squares; 3 and 6% of that gap).", "lab_check": "No energy or level of this defect in an amorphous film was compared with a measurement, so those and their trends with composition are unchecked. In crystals, the enthalpies of making ZnF₂ and GaF₃ from their metals' oxides and F₂, with O₂ given off, were compared with measured ones, at 298 K and with r²SCAN's harmonic modes. HSE06's were 2.5% off (0.05 eV for each F; a root mean square), within our bar of 0.2 eV, r²SCAN's and DD-PBE0's 3%, and HISS's 6%. HSE06's gap of amorphous InGaZnO₄ is 21% under measured ones, and DD-PBE0's and HISS's are 8 to 9% over.", "cell": {"atoms": "In18 Ga18 Zn36 O90", "side_Å": 12.79, "film's_density_g/cm³": 5.67}, "site": "cell 2, site 115, an O that was chosen at random, apart from its cell's others", "cell's_gap_eV": {"r²SCAN": 1.35, "HSE06": 2.46, "DD-PBE0": 3.45, "HISS": 3.37, "HSE06, relaxed": 2.51}, "calculated_static_permittivity_in_the_correction": 11.5, "charges": [{"charge": "−1", "starting_structures": "45", "it_is": "a fluoride ion", "its_anions": [{"atom": "F", "its_metals_(and_how_many_O_each_has)": "Zn at 2.18 Å (3 O), Zn at 2.19 Å (4 O), In at 2.35 Å (4 O), Zn at 2.37 Å (4 O)", "Bader_charge_e": -0.81}], "from_the_chosen_site_Å": 5.52, "film's_change": {"furthest_move": "Zn by 0.98 Å", "move_over_0.5_Å": "2 Zn and 4 O", "bonds_broken": "2 In–O and 2 Zn–O", "bonds_made": "1 In–O, 1 Ga–O and 1 Zn–O"}, "atoms_within_3.5_Å_xyz": "F 0.00 0.00 0.00; Zn 1.29 1.45 -1.00; Zn -0.35 -2.16 0.17; In -0.86 1.81 1.21; Zn -1.96 0.27 -1.30; O 0.96 2.44 0.54; Ga 0.82 -1.00 -2.44; O -0.59 0.25 -2.69; O 1.04 -2.30 -1.17; O -2.57 1.13 0.26; O -2.04 -1.81 -0.86; O -1.75 -1.28 1.96; O 2.33 0.08 -1.92; O -0.45 1.05 3.11", "its_own_atoms'_wavenumbers_cm⁻¹": [297, 249, 192], "formation_energy_eV": {"r²SCAN": -3.17, "HSE06": -3.13, "DD-PBE0": -3.58, "HISS": -3.68, "HSE06, relaxed": -3.14}, "of_which_the_images'_correction_in_r²SCAN_eV": 0.06, "to_add_for_a_free_energy_eV": {"against": "1 bar of F₂"}}], "notes": ["At charge −1, this is the form into which it settled while its hops were searched, 0.10 eV under the first search's lowest in r²SCAN."], "note_on_the_runs": "A run of rough relaxations has up to four, with the time of all and the steps of the longest.", "run_times": ["rough r²SCAN relaxations of a search, in our DFT code, 15 runs (162 to 163 atoms): 114 to 1,207 s each on 4 vCPUs (AMD EPYC, AMD EPYC 9755, Intel Xeon).", "relaxations with a learned potential, and not DFT (163 atoms): 8 s on one shared H100.", "r²SCAN relaxation and single point, in our DFT code, 3 runs (162 to 163 atoms): 222 to 427 s each on 8 vCPUs (AMD EPYC, Intel Xeon).", "single points in HSE06, DD-PBE0, HISS, with the search for lower states, in our DFT code, 2 runs (163 atoms): 45 to 50 s each on one H100.", "HSE06 relaxation and single point, in our DFT code, 2 runs (163 atoms): 27 to 29 s each on one H100.", "r²SCAN force constants by finite differences, in our DFT code, 3 runs (162 to 163 atoms): 171 to 337 s each on 8 vCPUs (AMD EPYC, Intel Xeon).", "the molecule F₂ in each method, with its modes, in our DFT code (2 atoms): 385 s on 8 vCPUs (Intel Xeon).", "rough r²SCAN relaxations of a search, in our DFT code (162 atoms): 45 s on 8 vCPUs (AMD EPYC).", "single points in HSE06, DD-PBE0, HISS, with the search for lower states, in our DFT code (162 atoms): 46 s on one H200.", "HSE06 relaxation and single point, in our DFT code (162 atoms): 19 s on one H200.", "single points in r²SCAN, HSE06, DD-PBE0, HISS, with the search for lower states, in our DFT code (162 atoms): 120 s on one H200.", "single points in HSE06, with the search for lower states, in our DFT code (162 atoms): 39 s on one H200."]}